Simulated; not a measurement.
{"formula": "BiSCl", "space_group": "Pnma", "property": "the band gap in LAK, TASK, mTASK or HLE17, semilocal stand-ins for a hybrid", "method": {"name": "a meta-GGA made for gaps, starting from the crystal as relaxed in r²SCAN+rVV10", "program": "VASP 6.6.1", "settings": {"functional": "TASK"}, "run_in": "TASK", "in_general": "Each meta-GGA is self-consistent on the ground state's structure and magnetic order, without spin–orbit coupling. In our tests against measured gaps, mean errors for s–p semiconductors and wide-gap insulators were: TASK +0.1 and −0.5 eV, mTASK +0.4 and +0.5, LAK −0.2 and −2.4, HLE17 −0.3 and −1.7, and r²SCAN −0.6 and −2.5. All were low for oxides with empty d shells, and TASK averaged −0.7 in oxides and fluorides. VASP gives the levels, and our own scripts find the band edges. Any check in GPAW calls Libxc through a wrapper of our own for LAK and HLE17, and makes some of its PAW files afresh.", "caveats": ["With Tl, Pb or Bi, TASK's gaps lay 0.9 eV over the measured ones on average in our 15 tests, partly for want of spin–orbit coupling."]}, "notes": ["With Tl, Pb or Bi, TASK's gaps lay 0.9 eV over the measured ones on average in our 15 tests, partly for want of spin–orbit coupling."], "values": {"band_gap_in_TASK_in_eV": 2.85, "excess_of_the_least_direct_gap_over_the_band_gap_in_TASK_in_eV": 0.07}, "structure": {"cell": {"a": 7.815, "b": 3.99, "c": 9.898}, "sites": [["Bi", "4c", 0.1394, 0.25, 0.1342], ["S", "4c", 0.3225, 0.25, 0.451], ["Cl", "4c", 0.0175, 0.25, 0.6909]], "relaxed_in": "r²SCAN+rVV10", "starting_structure": "a measured one from the Crystallography Open Database"}, "notes_on_the_results": {"notes": ["Band gap in TASK, by VASP, on the structure that r²SCAN+rVV10 gave: 2.85 eV, indirect, from a point near k = (0, 0.14, 0) to Γ. At their nearest, the two edges' k-points lie 0.22 Å⁻¹ apart. The least direct gap is 2.92 eV, at Γ. Here k is in the reciprocal axes of the conventional cell.", "Band gap in r²SCAN+rVV10 itself, by our DFT code in the ground state: 2.13 eV, indirect, from a point near k = (0, 0.19, 0) to Γ."]}, "run_times": {"this_calculation": ["VASP, TASK ground state and band-edge search (12 atoms, 36 k-points): 4.6 min on 16 vCPUs (Intel Xeon)."]}}